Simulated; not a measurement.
{"subject": "Diffusion of one Mn adatom at a close-packed step of Cu(100)", "series": ["Adatoms at a close-packed step of Cu(100), in which the adatom changes", "Mn adatoms at a close-packed step of metals' fcc (100) faces, in which the substrate's metal changes"], "substrate": "The cell has Cu₈₀ and one adatom, in 10.07 × 11.54 Å at 84°, and is 22.9 Å high. It was cut from the fcc crystal (a = 3.561 Å in r²SCAN+rVV10), with close-packed rows along x, and its lowest 40 atoms are held. The slab is the vicinal (9 1 1) face, whose straight steps have no kinks and lie only four or five rows apart. The clean slab was relaxed in each semilocal method, also from one random shake, which found nothing lower by over 0.02 eV. No other reconstruction was tried, whatever the real face does.", "method": {"r²SCAN+rVV10": "Plane-wave PAW in the DFT code, with a cutoff of 510 eV (the middle of a smooth one), 3 × 3 k-points centred on Γ, Gaussian smearing of 0.15 eV extrapolated to zero, and a dipole correction. Spin is collinear, with a free moment. Each site and saddle is converged to 0.03 eV/Å on DFT's own forces, and each saddle's DFT curvature along its path is negative or nearly zero, unless a doubt says otherwise. Forces had an SCF tolerance of 1e-6 eV an atom, which is looser than the default. Each energy had the default, and the program's search for lower electronic states.", "PBEsol": "Converged in the same way at its own lattice constant (+0.1%), with a cutoff of 420 eV. Its points began at r²SCAN+rVV10's, and it had no search of its own for other sites or paths.", "RPBE": "Converged in the same way at its own lattice constant (+3.2%), with a cutoff of 420 eV. Its points began at r²SCAN+rVV10's, and it had no search of its own for other sites or paths.", "search": "The learned potential PET-OMat-S v1.0.0, corrected to this case's 32 r²SCAN+rVV10 points, proposed the structures. From 19 unlike places it found 4 sites and traced 6 paths between sites, and 1 exchange with one surface atom, of which DFT followed the lowest if it came within about 0.6 eV of the hops. Every energy here is DFT's, but which sites a saddle joins, and the stability of each point in other directions, rest on that corrected potential.", "left_out": "The energies have no zero-point or thermal part, and no spin–orbit coupling. The cell is neutral, and the surface has no defects but those named."}, "known_errors": ["Against 5 measured barriers along steps, r²SCAN+rVV10's median error is 35% (0.27 eV), and against 10 measured Ehrlich–Schwoebel barriers it is 0.15 eV (120% of their mean size), with 0.68 eV the worst. PBEsol's are 39% and 136%, and RPBE's 30% and 98%. Always guessing the median measured value would err by 18% and 0.05 eV (44%), so both miss our marks. It was noticed afterwards that one measured descent probably counts from a trap at the step's brink. Counted so, r²SCAN+rVV10's median error falls to 0.10 eV (85%), which still misses. Real steps have kinks, at which descent can be easier. On flat faces, mostly of metals, r²SCAN+rVV10's barriers have a median error of 26% against 87 measurements, which misses our mark of 20%.", "Against 26 measured adsorption energies of metal atoms, nearly all on metals, r²SCAN+rVV10's median error is 26% (0.53 eV; always guessing the measured median gives 15%), and it binds too strongly in 21. That misses our mark of 10%.", "A harder search from other starts, begun on another potential, was made for 7 random cases of this sort (1 slower one had not ended, and may do worse). It changed none of 27 barriers by over 0.03 eV, and 1 more had a value in only one of the searches. Rearranged structures are only met by chance, and it met one over 0.1 eV below the usual search's lowest in none of those cases.", "In 4 random cases at steps, one more layer with a finer k-mesh and more vacuum changed barriers by a mean of 0.02 eV (4% of their mean size) and at most 0.05 eV, and adsorption energies by a mean of 0.01 eV (1% or less of their mean size) and at most 0.01 eV. It changed one case's Ehrlich–Schwoebel barriers by more, from +0.09 to -0.06 eV by a hop, and from -0.07 to -0.16 by exchange. Wider terraces weren't tried. "], "meanings": "An adsorption energy is from the clean slab and the free atom, and is negative where the atom binds. The terrace's hop runs along the step, between the first and second rows behind the edge's own. A barrier for descending counts from the lowest site at the brink, or from the terrace's if the brink has none. An Ehrlich–Schwoebel barrier is the descent's saddle less that of the terrace's hop. In an exchange the adatom takes the place of an atom of the edge, and pushes it out to the step's foot. Exchange on the terrace and along the foot isn't covered, though on some (100) faces it is the terrace's easier move.", "energies_eV": {"barrier for hopping on the terrace": {"r²SCAN+rVV10": 0.43, "PBEsol": 0.514, "RPBE": 0.423}, "barrier for hopping along the step's foot": {"r²SCAN+rVV10": 0.288, "PBEsol": 0.328, "RPBE": 0.277}, "barrier for descending by a hop": {"r²SCAN+rVV10": 0.705, "PBEsol": 0.846, "RPBE": 0.66}, "Ehrlich–Schwoebel barrier, by a hop": {"r²SCAN+rVV10": 0.4, "PBEsol": 0.446, "RPBE": 0.326}, "barrier for descending by exchange": {"r²SCAN+rVV10": 0.565, "PBEsol": 0.53, "RPBE": 0.44}, "Ehrlich–Schwoebel barrier, by exchange": {"r²SCAN+rVV10": 0.259, "PBEsol": 0.131, "RPBE": 0.105}, "energy at the step's foot, from the terrace": {"r²SCAN+rVV10": -0.525, "PBEsol": -0.536, "RPBE": -0.43}, "adsorption energy at the step's foot": {"r²SCAN+rVV10": -3.342, "PBEsol": -3.591, "RPBE": -2.601}}, "agreement_between_methods": ["The barrier for hopping along the step's foot spans 0.051 eV among these 3 methods, or 17% of their mean size.", "The adsorption energy at the step's foot spans 0.990 eV among these 3 methods, or 31% of their mean size.", "Of descent by a hop and descent by exchange, descent by exchange is lower in r²SCAN+rVV10, PBEsol and RPBE.", "They agree on the sign of each energy that more than one of them gives."], "rates_per_second": {"about": "At 25, 100, 250 and 400 °C, for crossing one copy of that saddle from the site that its barrier counts from, by transition-state theory with no tunnelling or recrossing. Every method takes r²SCAN+rVV10's prefactors, which treat the adatom alone, on a held slab, as a quantum harmonic oscillator. The prefactors haven't been checked against measurements, and an error of 0.1 eV in a barrier changes a rate 49-fold at 25 °C and 5.6-fold at 400 °C.", "hopping on the terrace": {"prefactor": "3.4e12, 3.4e12, 3.4e12, 3.4e12 (from vibrations of 3.3, 3.3 and 5.1 THz at the site, and 3.1 and 5.3 THz across the saddle)", "r²SCAN+rVV10": "1.8e5, 5.3e6, 2.4e8, 2.0e9", "PBEsol": "7.0e3, 3.9e5, 3.8e7, 4.8e8", "RPBE": "2.4e5, 6.6e6, 2.9e8, 2.3e9", "fastest_over_slowest": "35, 17, 7.5, 4.8"}, "hopping along the step's foot": {"prefactor": "3.2e12, 3.2e12, 3.2e12, 3.2e12 (from vibrations of 3.0, 4.2 and 5.0 THz at the site, and 3.7 and 5.4 THz across the saddle)", "r²SCAN+rVV10": "4.3e7, 4.1e8, 5.3e9, 2.2e10", "PBEsol": "9.1e6, 1.2e8, 2.2e9, 1.1e10", "RPBE": "6.6e7, 5.8e8, 6.8e9, 2.7e10", "fastest_over_slowest": "7.3, 4.9, 3.1, 2.4"}, "descending by a hop": {"prefactor": "4.1e12, 4.1e12, 4.1e12, 4.0e12 (from vibrations of 3.2, 3.3 and 5.0 THz at the site, and 2.6 and 5.0 THz across the saddle)", "r²SCAN+rVV10": "5.0e0, 1.2e3, 6.6e5, 2.1e7", "PBEsol": "2.1e-2, 1.5e1, 2.9e4, 1.9e6", "RPBE": "2.9e1, 5.0e3, 1.8e6, 4.6e7", "fastest_over_slowest": "1.4e3, 3.3e2, 62, 25"}, "descending by exchange": {"prefactor": "3.4e12, 3.4e12, 3.4e12, 3.4e12 (assumed to be that for hopping on the terrace, so these rates may be tenfold off or more)", "r²SCAN+rVV10": "9.6e2, 8.0e4, 1.2e7, 2.0e8", "PBEsol": "3.8e3, 2.4e5, 2.7e7, 3.7e8", "RPBE": "1.2e5, 3.9e6, 2.0e8, 1.7e9", "fastest_over_slowest": "1.3e2, 49, 16, 8.6"}}, "sites_and_saddles_in_r²SCAN+rVV10": {"terrace site": {"nearest_neighbours_A": "2 Cu at 2.50, 2 Cu at 2.52", "distance_beyond_the_edge's_row_A": -3.76, "height_over_the_edge's_row_A": 1.83, "most_displaced_atom_of_the_slab": "Cu, by 0.04 Å", "adatom's_Bader_charge_e": 0.54, "adatom's_Hirshfeld_moment_muB": 4.76, "cell's_moment_muB": 4.79, "change_in_the_work_function_eV": -0.38, "atoms_around_the_adatom_A": "Mn 0.00 0.00 0.00; Cu -1.28 -0.96 -1.92; Cu 1.28 -0.96 -1.93; Cu 1.27 1.54 -1.54; Cu -1.27 1.54 -1.54; Cu 0.00 0.58 -3.49"}, "saddle on the terrace": {"energy_over_the_terrace_site_eV": 0.43, "nearest_neighbours_A": "1 Cu at 2.39, 1 Cu at 2.41", "distance_beyond_the_edge's_row_A": -3.76, "height_over_the_edge's_row_A": 2.02, "most_displaced_atom_of_the_slab": "Cu, by 0.08 Å", "adatom's_Bader_charge_e": 0.52, "adatom's_Hirshfeld_moment_muB": 4.97, "cell's_moment_muB": 4.94, "change_in_the_work_function_eV": -0.42, "adatom's_rough_share_of_the_motion_along_the_path": 0.96, "atoms_around_the_adatom_A": "Mn 0.00 0.00 0.00; Cu -0.01 -0.94 -2.19; Cu 0.00 1.61 -1.79; Cu 2.48 -0.91 -2.08; Cu -2.49 -0.91 -2.08; Cu 2.48 1.55 -1.70; Cu -2.49 1.55 -1.71; Cu 1.26 0.61 -3.68; Cu -1.28 0.61 -3.68; Cu -0.01 -3.38 -2.49"}, "site at the brink": {"energy_over_the_terrace_site_eV": 0.125, "nearest_neighbours_A": "2 Cu at 2.50, 2 Cu at 2.54", "distance_beyond_the_edge's_row_A": -1.27, "height_over_the_edge's_row_A": 1.82, "most_displaced_atom_of_the_slab": "Cu, by 0.04 Å", "adatom's_Bader_charge_e": 0.52, "adatom's_Hirshfeld_moment_muB": 4.8, "cell's_moment_muB": 4.96, "change_in_the_work_function_eV": -0.39, "atoms_around_the_adatom_A": "Mn 0.00 0.00 0.00; Cu -1.28 -0.96 -1.92; Cu 1.28 -0.96 -1.92; Cu 1.26 1.54 -1.58; Cu -1.27 1.54 -1.57; Cu 0.00 0.60 -3.48"}, "saddle of the descent by a hop": {"energy_over_the_terrace_site_eV": 0.83, "nearest_neighbours_A": "2 Cu at 2.44", "distance_beyond_the_edge's_row_A": 0.62, "height_over_the_edge's_row_A": 1.97, "most_displaced_atom_of_the_slab": "Cu, by 0.03 Å", "adatom's_Bader_charge_e": 0.49, "adatom's_Hirshfeld_moment_muB": 5.15, "cell's_moment_muB": 5.43, "change_in_the_work_function_eV": -0.49, "adatom's_rough_share_of_the_motion_along_the_path": 0.98, "atoms_around_the_adatom_A": "Mn 0.00 0.00 0.00; Cu 1.27 -0.32 -2.06; Cu -1.27 -0.31 -2.05; Cu 0.00 1.30 -3.43; Cu -1.26 -2.77 -2.37; Cu 1.26 -2.77 -2.36; Cu 0.00 -1.25 -3.93"}, "saddle of the descent by exchange": {"energy_over_the_terrace_site_eV": 0.689, "nearest_neighbours_A": "1 Cu at 2.36, 1 Cu at 2.39, 1 Cu at 2.53, 1 Cu at 2.69", "distance_beyond_the_edge's_row_A": -0.94, "height_over_the_edge's_row_A": 1.37, "most_displaced_atom_of_the_slab": "Cu, by 1.07 Å, with its neighbours 2 Cu at 2.34, 1 Mn at 2.39, 1 Cu at 2.59, 1 Cu at 2.67 Å", "adatom's_Bader_charge_e": 0.59, "adatom's_Hirshfeld_moment_muB": 4.64, "cell's_moment_muB": 4.91, "change_in_the_work_function_eV": -0.25, "adatom's_rough_share_of_the_motion_along_the_path": 0.43, "atoms_around_the_adatom_A": "Mn 0.00 0.00 0.00; Cu -0.69 -1.59 -1.60; Cu -0.61 2.15 -0.85; Cu 1.88 1.24 -1.16; Cu 1.83 -1.29 -1.48; Cu 0.60 0.20 -3.00; Cu -3.00 1.19 -1.16; Cu -1.84 0.20 -3.02; Cu -3.14 -1.31 -1.52; Cu 0.69 2.72 -2.72"}, "site at the step's foot": {"energy_over_the_terrace_site_eV": -0.525, "nearest_neighbours_A": "2 Cu at 2.53, 1 Cu at 2.56, 2 Cu at 2.57", "distance_beyond_the_edge's_row_A": 2.56, "height_over_the_edge's_row_A": 0.15, "most_displaced_atom_of_the_slab": "Cu, by 0.04 Å", "adatom's_Bader_charge_e": 0.62, "adatom's_Hirshfeld_moment_muB": 4.65, "cell's_moment_muB": 4.77, "change_in_the_work_function_eV": -0.27, "atoms_around_the_adatom_A": "Mn 0.00 0.00 0.00; Cu 1.29 -0.93 -1.96; Cu -1.30 -0.92 -1.96; Cu 1.26 1.55 -1.60; Cu -1.26 1.56 -1.59; Cu -0.01 -2.52 -0.53; Cu 2.50 -2.49 -0.52; Cu -2.51 -2.49 -0.52; Cu -0.01 0.56 -3.56"}, "saddle along the step's foot": {"energy_over_the_terrace_site_eV": -0.237, "nearest_neighbours_A": "1 Cu at 2.39, 1 Cu at 2.51, 1 Cu at 2.67, 1 Cu at 2.68", "distance_beyond_the_edge's_row_A": 2.39, "height_over_the_edge's_row_A": 0.35, "most_displaced_atom_of_the_slab": "Cu, by 0.16 Å", "adatom's_Bader_charge_e": 0.61, "adatom's_Hirshfeld_moment_muB": 4.76, "cell's_moment_muB": 4.92, "change_in_the_work_function_eV": -0.28, "adatom's_rough_share_of_the_motion_along_the_path": 0.94, "atoms_around_the_adatom_A": "Mn 0.00 0.00 0.00; Cu -0.01 -0.76 -2.27; Cu 0.00 1.75 -1.80; Cu 1.23 -2.27 -0.69; Cu -1.24 -2.27 -0.69; Cu 2.50 -0.69 -2.08; Cu -2.52 -0.69 -2.08; Cu 2.49 1.76 -1.76; Cu -2.50 1.76 -1.76; Cu 1.27 0.77 -3.74; Cu -1.28 0.77 -3.74; Cu -0.01 -3.26 -2.58"}}, "clean_surface": {"work_function_eV": {"r²SCAN+rVV10": 4.56, "PBEsol": 4.6, "RPBE": 4.28}}, "free_atom": {"moment_muB": {"r²SCAN+rVV10": 5.0, "PBEsol": 5.0, "RPBE": 5.0}}, "run_times": ["r²SCAN+rVV10 relaxation of a bulk metal in the DFT code (1 atoms): 8 s on 8 vCPUs (AMD EPYC).", "r²SCAN+rVV10 relaxation of a clean slab (80 atoms): 394 s on 16 vCPUs (AMD EPYC).", "search for sites and paths on the learned potential PET-OMat-S v1.0.0 (81 atoms): 145 s on 8 vCPUs (AMD EPYC).", "r²SCAN+rVV10 single points that steer the search in the DFT code, 6 runs (81 atoms): 251 to 353 s each on 16 vCPUs (AMD EPYC, Intel Xeon, Intel Xeon 6975P-C).", "search for sites and paths on the learned potential PET-OMat-S v1.0.0, corrected to the DFT points so far, 2 runs (81 atoms): 336 to 371 s each on 8 vCPUs (AMD EPYC).", "r²SCAN+rVV10 points that settle a minimum, and its search for lower states, in the DFT code, 3 runs (81 atoms): 765 to 1,488 s each on 16 vCPUs (AMD EPYC, Intel Xeon).", "r²SCAN+rVV10 points that settle a saddle, and its search for lower states, in the DFT code, 4 runs (81 atoms): 1,177 to 1,380 s each on 16 vCPUs (AMD EPYC 9755, Intel Xeon).", "r²SCAN+rVV10 single point of a clean slab, with the search for lower states, in the DFT code (80 atoms): 493 s on 16 vCPUs (AMD EPYC).", "r²SCAN+rVV10 states of a free atom in the DFT code (1 atoms): 39 s on 8 vCPUs (AMD EPYC).", "r²SCAN+rVV10 single points for the adatom's vibrations in the DFT code, 6 runs (81 atoms): 594 to 2,198 s each on 16 vCPUs (AMD EPYC, Intel Xeon).", "PBEsol relaxation of a bulk metal in the DFT code (1 atoms): 7 s on 8 vCPUs (AMD EPYC).", "PBEsol relaxation of a clean slab, 2 runs (80 atoms): 33 to 232 s each on 16 vCPUs (AMD EPYC).", "PBEsol single point of a clean slab, with the search for lower states, in the DFT code (80 atoms): 256 s on 16 vCPUs (AMD EPYC).", "PBEsol states of a free atom in the DFT code (1 atoms): 10 s on 8 vCPUs (AMD EPYC).", "PBEsol points that settle a minimum, and its search for lower states, in the DFT code, 3 runs (81 atoms): 353 to 530 s each on 16 vCPUs (AMD EPYC, Intel Xeon).", "PBEsol points that settle a saddle, and its search for lower states, in the DFT code, 4 runs (81 atoms): 363 to 1,379 s each on 16 vCPUs (AMD EPYC, Intel Xeon).", "RPBE relaxation of a bulk metal in the DFT code (1 atoms): 6 s on 8 vCPUs (AMD EPYC).", "RPBE relaxation of a clean slab, 2 runs (80 atoms): 34 to 230 s each on 16 vCPUs (AMD EPYC).", "RPBE single point of a clean slab, with the search for lower states, in the DFT code (80 atoms): 323 s on 16 vCPUs (AMD EPYC).", "RPBE states of a free atom in the DFT code (1 atoms): 13 s on 8 vCPUs (AMD EPYC).", "RPBE points that settle a minimum, and its search for lower states, in the DFT code, 3 runs (81 atoms): 524 to 854 s each on 16 vCPUs (AMD EPYC, Intel Xeon).", "RPBE points that settle a saddle, and its search for lower states, in the DFT code, 4 runs (81 atoms): 404 to 1,230 s each on 16 vCPUs (AMD EPYC, Intel Xeon)."]}